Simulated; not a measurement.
{"formula": "Zn2NiMn3O8", "space_group": "C2/m", "property": "relaxed structure and formation energy", "method": {"name": "r²SCAN+U (U = 2.4 eV on Ni and 1.7 eV on Mn)", "program": "dft", "known_error": "On oxides and halides with a U in our tests, it missed measured formation enthalpies by 0.03 eV per atom and volumes by 1% on average. Its competing phases and elements may have used any of our builds. Put on one zero, their energies agreed within 0.13 meV per atom in nine of ten, but about one magnetic run in fifty ended in another state."}, "notes": ["A learned potential took the relaxation's first steps, and DFT finished it. No distortion of lower symmetry was looked for, except any that an order of spins or orbitals brings, so the crystal may be unstable against one.", "The hull is built from a list of measured and predicted phases of these elements, in the same method. Most of those were relaxed by a learned potential and then loosely by DFT, which in a few left the potential's cell as it was.", "The energies of the metals with a U, and of O₂, F₂ and Cl₂, each have a shift that is fitted to measured formation enthalpies.", "A label such as Mn1 counts that element's sites, in the structure's order.", "The formation energy is relative to hcp Zn, Ni's fitted energy, Mn's fitted energy and O₂'s fitted energy.", "Our list of phases has no other structure of this formula, so none was compared.", "In our tests on oxides, the gap in r²SCAN with a U missed measured ones by 0.5 eV on average, and was about as often too wide as too narrow.", "r²SCAN+U can choose the wrong magnetic order, or give one to a crystal that really has none."], "caution": "Some of these results are doubtful; see the notes after them.", "structure": {"cell": {"a": 10.063, "b": 5.954, "c": 5.962, "beta": 124.95}, "sites": [["Zn", "4i", 0.3748, 0, 0.6017], ["Ni", "2a", 0, 0, 0], ["Mn", "2c", 0, 0, 0.5], ["Mn", "4e", 0.25, 0.25, 0], ["O", "4i", 0.2305, 0, 0.7182], ["O", "4i", 0.2453, 0, 0.1994], ["O", "8j", 0.0128, 0.2247, 0.7458]], "relaxed_in": "r²SCAN+U (U = 2.4 eV on Ni and 1.7 eV on Mn)", "before_relaxation": {"source": "a guess, made by putting other elements into another crystal's structure, and relaxing or resizing it with learned potentials", "space_group": "C2/m", "cell": {"a": 10.067, "b": 5.937, "c": 5.951, "beta": 125.08}, "sites": [["Zn", "4i", 0.3751, 0, 0.6045], ["Ni", "2a", 0, 0, 0], ["Mn", "2c", 0, 0, 0.5], ["Mn", "4e", 0.25, 0.25, 0], ["O", "4i", 0.2292, 0, 0.7166], ["O", "4i", 0.2454, 0, 0.2005], ["O", "8j", 0.0132, 0.2252, 0.7466]]}}, "values": {"formation_energy_eV_per_atom": -1.827, "energy_above_hull_meV_per_atom": 15, "band_gap_eV": 0.21, "gap_is_direct": false, "least_direct_gap_eV": 0.73, "density_g_per_cm3": 5.47, "volume_Å3_per_atom": 10.46, "magnetic_order": "ferrimagnetic", "kind_of_order_is_decided_in_this_method": true, "net_moment_μB_per_formula_unit": 9.0, "dimensions_of_bonding": 3, "is_polar": false, "nearest_neighbours_Å": {"Mn–O": 1.9, "Zn–O": 1.94, "Ni–O": 2.04}, "neighbours": {"Zn": "4 O (1 at 1.94, 1 at 1.97 and 2 at 2.00 Å) [ZnO₄ tetrahedron]", "Ni": "6 O (2 at 2.04 and 4 at 2.08 Å) [NiO₆ octahedron, angles 80 to 100°]", "Mn1": "6 O (2 at 1.90 and 4 at 1.93 Å) [MnO₆ octahedron]", "Mn2": "6 O (2 at 1.92, 2 at 1.97 and 2 at 2.17 Å) [MnO₆ octahedron, uneven bonds, angles 80 to 100°]", "O1": "3 Mn (1 at 1.90 and 2 at 2.17 Å) and 1 Zn at 1.94 Å", "O2 and O3": "2 Mn at 1.92 to 1.97 Å, 1 Zn at 1.97 to 2.00 Å and 1 Ni at 2.04 to 2.08 Å"}, "shortest_distances_of_other_pairs_Å": {"Ni–Mn": 2.92, "Mn–Mn": 2.97, "Zn–Zn": 3.36, "Zn–Mn": 3.39, "Zn–Ni": 3.4}, "lowest_mixture_of_other_formulas": [{"formula": "ZnMn2O4", "space_group": "I4_1/amd", "share_of_atoms": 0.5, "formation_energy_eV_per_atom": -1.969, "structure_is_from": "the Materials Project"}, {"formula": "ZnNiMnO4", "space_group": "P4_122", "share_of_atoms": 0.5, "formation_energy_eV_per_atom": -1.713, "structure_is_by_analogy": true}], "energy_above_that_mixture_meV_per_atom": 15}, "notes_on_the_results": {"notes": ["Through its 4 O, Zn shares corners with 3 Ni and 9 Mn. Through its 6 O, Ni shares edges with 6 Mn, and corners with 6 Zn. Through its 6 O, each Mn shares edges with 2 Ni and 4 Mn, and corners with 6 Zn.", "The relaxed crystal is itself among the listed phases, one built by analogy with a form of Cu₂NiMn₃O₈.", "Occupations of the d shells' natural orbitals, out of 1 for each spin, with U = 1.7 eV on Mn and 2.4 eV on Ni: Ni, majority 1.00 × 3, 0.99 × 2 and minority 1.00 × 2, 0.99, 0.16, 0.15; Mn1, majority 0.99 × 3, 0.51 × 2 and minority 0.32, 0.29, 0.12, 0.11 × 2; Mn2, majority 1.00, 0.99 × 2, 0.98, 0.47 and minority 0.24, 0.17, 0.08, 0.06, 0.05.", "The electrons with a U may settle in several states, and this is the lowest that a search found in this cell.", "The band gap is indirect, from Γ to the zone-boundary point k = (0.5, 0.5, −0.5). Both edges of the gap belong to the majority spin. The least direct gap within one spin lies at a point near k = (0.53, 0.39, −0.53). Here k is in the reciprocal axes of the conventional cell."]}, "run_times": {"relaxation_and_ground_state": ["The learned potential PET-OMat, first guess at the structure, which DFT may not use (14 atoms): 9 s on 4 vCPUs (AMD EPYC).", "r²SCAN+U single point, 17 runs (14 atoms, spin-polarised): from 11 s (48 k-points, light settings) to 29 s (4×4×4 k-mesh) on 4 vCPUs (AMD EPYC), summing to 4.8 min.", "r²SCAN+U single point, 13 runs (spin-polarised): from 8 s (14 atoms, 5×5×5 k-mesh, light settings) to 20 s (28 atoms, 64 k-points, light settings) on 16 vCPUs (AMD EPYC), summing to 3.4 min.", "r²SCAN+U search for the lowest filling of the orbitals, 2 runs (14 atoms, 16 k-points, spin-polarised, light settings): 13 to 23 s each on 4 vCPUs (AMD EPYC).", "r²SCAN+U relaxation, 2 runs (14 atoms, spin-polarised): 29 s (5×5×5 k-mesh, 10 steps) and 36 s (294 k-points, 8 steps) on 16 vCPUs (AMD EPYC).", "r²SCAN+U single point with band energies, 3 runs (14 atoms, 294 k-points, spin-polarised): from 15 s (bands at 29 k-points) to 34 s (bands at 240 k-points) on 16 vCPUs (AMD EPYC), summing to 65 s.", "Together these used 1.9 vCPU-hours."]}}